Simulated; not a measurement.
{"formula": "Sr3GaP3", "space_group": "Cmce", "property": "surface energy and band edges", "of": {"face": "(2 0 1)", "termination": "Sr, with P at 0.35 Å, Sr at 1.95 Å, P at 2.14 Å, Ga at 2.33 Å, Sr at 2.50 Å, P at 2.85 Å and Sr at 3.73 Å beneath it as cut"}, "method": {"name": "r²SCAN+rVV10 on a slab, with HSE06 for the band edges that are marked so", "program": "dft", "known_error": "In our tests on ten faces, ionisation energies were on average 0.4 eV off in HSE06 and 0.8 in r²SCAN, and up to 1.1 and 1.7 too low (MgO), and seven faces' affinities 0.3 and 0.4 eV off on average, and up to 0.9 and 1.2; the surface energy is untested."}, "notes": ["Those differ slightly, which adds to the error of any difference between the runs, and can by itself fail a check.", "The cut isn't flat, but goes round some atoms.", "The cut breaks 14.1 Sr–P (3.09 to 3.11 Å) bonds per nm², for the two new faces together.", "The slab is bare and stoichiometric. A learned potential (PET-OMat) chose its cut and starting positions, from which r²SCAN+rVV10 relaxed it, with its middle held. A reconstruction may have been missed."], "caution": "The crystal's structure or ground state is in some doubt; see the notes after the results.", "values": {"surface_energy_J_per_m2": 0.88, "ionisation_energy_eV": 3.36, "electron_affinity_eV": 2.38, "ionisation_energy_hse06_eV": 3.54, "electron_affinity_hse06_eV": 2.16, "gap_at_face_eV": 0.98, "tensile_surface_stress_averaged_over_directions_N_per_m": 0.6, "outer_atoms_move_out_from_slab_middle_A": {"Sr": -0.24}}, "structure": {"cell": {"a": 18.733, "b": 6.382, "c": 12.385}, "sites": [["Sr", "8f", 0, 0.1781, 0.1492], ["Sr", "16g", 0.1764, 0.1901, 0.8692], ["Ga", "8d", 0.4138, 0, 0], ["P", "8f", 0, 0.2042, 0.3983], ["P", "16g", 0.1588, 0.2044, 0.6199]], "relaxed_in": "r²SCAN+rVV10", "starting_structure": "a measured one from the Crystallography Open Database", "slab": {"atoms": 84, "thickness_A": 22.4, "surface_cell": {"a": 6.38, "b": 15.85, "gamma": 78.4}}}, "ground_state": {"method": "r²SCAN+rVV10", "program": "dft", "energy_above_hull_meV_per_atom": 0, "magnetic_order": "none"}, "notes_on_the_results": {"notes": ["Another cut of this face gives 0.95 J/m².", "The remaining notes are on the crystal's structure and ground state.", "Learned potentials relaxed some other structures of this formula and put them higher, and DFT didn't calculate them, so one may still be lower.", "At its size, the gap in r²SCAN+rVV10 is typically 20 to 40% too narrow, by our tests, and can be under half the real one."]}, "run_times": {"this_property": ["The learned potential PET-OMat, first guess at the structure, which DFT may not use (28 atoms): 7 s on 4 vCPUs (AMD EPYC).", "The learned potential PET-OMat, screening and relaxations of candidate slabs, 4 runs: from 46 s (at most 128 atoms, 1 face) to 5.0 min (at most 128 atoms, 13 faces) on 16 vCPUs (Intel Xeon), summing to 9.8 min.", "r²SCAN+rVV10 relaxation in a fixed cell, 8 runs (cell with vacuum): from 31 s (28 atoms, 16 k-points, 5 steps) to 2.4 min (84 atoms, 8 k-points, 4 steps) on 16 vCPUs (AMD EPYC), summing to 10 min.", "r²SCAN+rVV10 single point, 14 runs: from 13 s (28 atoms, 45 k-points) to 1.7 min (84 atoms, 10 k-points, cell with vacuum) on 16 vCPUs (AMD EPYC), summing to 10 min.", "r²SCAN+rVV10 single point (28 atoms, 9 k-points, cell with vacuum): 46 s on 4 vCPUs (AMD EPYC).", "r²SCAN+rVV10 single point with band energies, 6 runs: from 11 s (28 atoms, 45 k-points, bands at 1 k-point) to 8.4 min (84 atoms, 10 k-points, bands at 15 k-points, cell with vacuum) on 16 vCPUs, summing to 16 min.", "HSE06 single point (28 atoms, 12 k-points): 13 s on 32 vCPUs (AMD EPYC).", "HSE06 single point, 2 runs (cell with vacuum): 9.0 min (28 atoms, 9 k-points) and 42 min (56 atoms, 6 k-points) on 16 vCPUs (AMD EPYC).", "HSE06 single point, 2 runs (56 atoms, cell with vacuum): 40 min (6 k-points) and 1.7 h (9 k-points) on 32 vCPUs (AMD EPYC).", "Together these used 103 vCPU-hours.", "These runs were for 4 cuts of its faces together."]}}